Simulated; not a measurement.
{"formula": "PdPt5", "space_group": "Cmmm", "property": "electric field gradients and quadrupole couplings", "method": {"name": "r²SCAN", "program": "our DFT code", "known_error": "In our tests on 74 crystals, 83 quadrupole couplings of various elements lay typically 10% from the measured ones, and within 25% four times in five, though small ones can be far off."}, "notes": ["The gradients are for atoms at rest. Vzz is the tensor's principal value of largest size. A coupling is the size of eQVzz/h, for the isotope's tabulated quadrupole moment Q (Stone, IAEA, INDC(NDS)-0833, 2021). A site's number counts its element's sites in the structure's order. The gradients are calculated with harder PAW data than usual, which can change the gradients at elements other than Pt by about a tenth.", "Spin–orbit coupling is left out, which can move the gradients at and beside Pt. In our tests it moved some heavy elements' by next to nothing, and Bi's in Bi₂Se₃ by over half."], "caution": "Some of these results are doubtful; see the notes after them.", "values": {"sites": {"Pd": {"Vzz_1e21_V_per_m2": -1.17, "asymmetry": 0.88, "isotope": "105Pd", "quadrupole_coupling_size_MHz": 18.7, "highest_NQR_line_MHz": 5.05}}}, "structure": {"cell": {"a": 4.76, "b": 14.283, "c": 2.72}, "sites": [["Pd", "2a", 0, 0, 0], ["Pt", "2c", 0.5, 0, 0.5], ["Pt", "4i", 0, 0.3359, 0], ["Pt", "4j", 0, 0.1678, 0.5]], "relaxed_in": "r²SCAN", "starting_structure": "a calculated one from the Alexandria database"}, "ground_state": {"method": "r²SCAN", "program": "our DFT code", "energy_above_hull_meV_per_atom": 16, "magnetic_order": "none"}, "notes_on_the_results": {"notes": ["At Pt2, a coarser mesh of k-points changes the gradient by 24%.", "By Löwdin's projections, Pt1's d orbitals hold 8.93 electrons, and dxy + dx²−y² − (dxz + dyz)/2 − dz² is +0.13, with z along the axis of Vzz; Pt2's d orbitals hold 8.90 electrons, and dxy + dx²−y² − (dxz + dyz)/2 − dz² is +0.11, with z along the axis of Vzz; Pt3's d orbitals hold 8.94 electrons, and dxy + dx²−y² − (dxz + dyz)/2 − dz² is +0.13, with z along the axis of Vzz. These counts move charge from anions to cations, so they compare only between sites with like neighbours, and to about 0.03 electron. A positive imbalance makes Vzz more positive, but uneven p orbitals, which aren't counted, often outweigh it.", "The gradient at Pd, Pt1, Pt2 and Pt3 is what is left of large parts that cancel. In our repeats of gradients over 0.3 × 10²¹ V/m² that passed our other checks, our DFT code's and VASP's sizes differed by over a quarter at 3 of 36 sites of Pd and 12 of 55 of Pt.", "At Pd, a coarser mesh of k-points may change the gradient by up to a quarter, or by 0.04 × 10²¹ V/m² where it is small.", "Where the asymmetry is near 1, Vzz's sign and axis say little."]}, "run_times": {"this_property": ["Our DFT code, r²SCAN single point with electric field gradients (6 atoms, 4,032 k-points, 800 eV cutoff): 37 s on 16 vCPUs (AMD EPYC).", "Our DFT code, r²SCAN single point with electric field gradients (6 atoms, 2,100 k-points, 800 eV cutoff): 74 s on 4 vCPUs (Intel Xeon).", "Our DFT code, r²SCAN single point (6 atoms, 972 k-points): 14 s on 4 vCPUs (AMD EPYC).", "Together these used 16 vCPU-minutes."]}}